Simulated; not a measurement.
{"subject": "Segregation of Si to the coherent interface of Ir(111) with Ru(0001)", "series": ["Guests at the coherent interface of Ir(111) with Ru(0001), in which the guest changes", "Si at the interfaces of Ir (fcc), in which the other material or the faces that meet changes"], "method": "Plane-wave PAW r²SCAN, at a cutoff of 570 eV, with no spin–orbit coupling, zero-point energy or entropy. The periodic cell has 120 sites and one guest for every 0.77 nm² of the interface, 9.4 Å from its images. Its size is fixed, and its second interface, whose atoms are held, is 13.3 Å away across the Ir. The learned potential PET-MAD proposed forms at the interface from 35 starts. r²SCAN relaxed 3 of those forms, mostly the likeliest to be lowest. The perfect crystal, in a cell of 108 sites, was searched likewise. The starts had the guest both on sites and in holes, and an atom that it replaces goes to the perfect crystal. A guest beside a vacancy wasn't tried, and a large one may lie lower there. Nor was it tried on the sites of the Ru or inside that, where it may lie lower. Relaxations ran to 0.015 eV/Å, looser than the program's default, on 6 k-points with a Gaussian smearing of 0.25 eV. Each energy is a single point on 36 k-points, at a smearing of 0.15 eV, with a search for lower electronic states, extrapolated to no smearing. In those the program solves a few k-points and interpolates to the rest, which isn't its default, and the search's trials take a coarser mesh. The other cells' meshes are about as dense. The other methods are such single points on r²SCAN's lowest structures, scaled to their own volume of Ir: PBEsol (360 eV, lengths × 0.9959) and RPBE (360 eV, lengths × 1.011). Neighbours are an element's atoms up to 1.25 times as far as its nearest. A segregation energy is a form's energy less that of the guest's lowest form in the perfect crystal, so a negative one means that the interface binds it. Whether the guest would dissolve or precipitate isn't tested.", "known_errors": "In our tests on 6 cases at interfaces, twice the area moved the lowest segregation energy by 0.04 eV on average (8% of the mean size, and at most 0.11 eV), and the change in the work of separation by 0.07 eV on average (8% of the mean size, and at most 0.18 eV). Harder searches on other potentials found a form over 0.05 eV lower, in the bulk or at the interface, in none of 20 random cases, and on the faces in 4 of 20. None of those tests had a compound wire or SiO2. ", "lab_check": "Too few measurements could be compared to pass or fail our segregation energies at interfaces. Against the only one, a loosely measured enthalpy at Al's interface with Al₂O₃, r²SCAN bound the guest too weakly, by 57% of the measured size.", "clean_interface": {"method": "r²SCAN", "surface_cells_of_wire_and_partner": [1, 1], "angle_between_their_shortest_lattice_vectors_deg": 0.0, "wire_strain_percent": 0, "partner_principal_strains_percent": [0.5, 0.5], "wire_thickness_A": 13.3, "partner_thickness_A": 8.5, "wire_atoms_in_a_full_layer": 12, "wire_atoms_added_at_the_interface": 0, "wires_outer_layers": [{"atoms": 12, "spacing_from_the_partners_first_layer_A": 2.17}], "pairs_across_the_interface": {"Ir-Ru": {"shortest_A": 2.68, "within_3.44_A": {"pairs_per_nm2": 46.9, "mean_A": 2.68}}}, "work_of_separation_J_m2": 5.48, "work_of_parting_one_layer_within_the_wire_J_m2": 4.76, "found_by": "learned potentials' searches over translations and the number of the wire's atoms, with the lowest forms relaxed in r²SCAN. The orientation and termination were chosen, and the interface was kept sharp."}, "in_the_perfect_crystal": [{"form": "in place of Ir", "r²SCAN": {"site_without_the_guest": {"neighbours": "12 Ir at a mean 2.72 Å", "Voronoi_volume_A3": 14.2}, "guest_to_neighbours_A": {"Ir": [2.7, 2.7, 2.7, 2.7, 2.7, 2.7, 2.7, 2.7, 2.7, 2.7, 2.7, 2.7]}, "guest_Voronoi_volume_A3": 13.9, "largest_move_of_the_host_A": 0.02, "guest_Bader_charge_e": 1.0}}], "at_the_interface": [{"form": "in place of Ir, 3.3 Å from the plane", "such_places_per_nm2": 15.62, "r²SCAN": {"site_without_the_guest": {"neighbours": "12 Ir at a mean 2.72 Å", "Voronoi_volume_A3": 14.3}, "guest_to_neighbours_A": {"Ir": [2.69, 2.69, 2.69, 2.69, 2.69, 2.69, 2.69, 2.69, 2.69, 2.74, 2.74, 2.74]}, "guest_Voronoi_volume_A3": 14.0, "largest_move_of_the_host_A": 0.03, "guest_Bader_charge_e": 0.96, "segregation_energy_eV": 0.02}}, {"form": "in place of Ir, 1.1 Å from the plane", "such_places_per_nm2": 15.62, "r²SCAN": {"site_without_the_guest": {"neighbours": "3 Ru at a mean 2.68 Å and 9 Ir at a mean 2.73 Å", "Voronoi_volume_A3": 14.1}, "guest_to_neighbours_A": {"Ir": [2.67, 2.67, 2.68, 2.7, 2.7, 2.7, 2.7, 2.71, 2.71], "Ru": [2.7, 2.7, 2.7]}, "guest_Voronoi_volume_A3": 13.9, "largest_move_of_the_host_A": 0.03, "guest_Bader_charge_e": 0.83, "segregation_energy_eV": 0.21}}], "lowest_form": {"segregation_energy_eV": {"r²SCAN": 0.02, "PBEsol": 0.01, "RPBE": 0.01}, "agreement": "In r²SCAN, PBEsol and RPBE the value is within 0.05 eV of zero."}, "cohesion": {"method": "The cell is parted between its two materials by 13 Å of vacuum, with a dipole correction, and relaxed. The change in the work of separation is the guest's energy on the faces less that in its lowest form at the interface (Rice and Wang's measure), so a positive one strengthens it and a negative one embrittles it. This is ideal brittle parting, with no plasticity, and it matters only as far as the guest gathers there. r²SCAN relaxed 5 of the potential's forms on the faces. The two materials stay joined at the cell's second interface.", "lab_check": "This sort missed its lab check, of the sign of a guest's effect on adhesion. With the guest in the lowest form that counted on either face, r²SCAN (in some cases r²SCAN+rVV10) had the right sign in 12 of 13 cases where it lowers a measured adhesion, and in 6 of 11 where it raises one (3 of 11 before we found values on oxides' faces unsound, and stopped counting them). With the guest kept on the wire's face those were 9 of 13 and 9 of 11. Most of the measurements are loose, and a bare face can be far more reactive than a real one.", "doubts": ["Some of these results are doubtful; see the notes after them."], "with_the_guest_on_the_face_of_the_wire": {"form": "added, 1.7 Å beyond the outermost plane of the face of Ir", "r²SCAN": {"guest_to_neighbours_A": {"Ir": [2.34, 2.34, 2.34]}, "largest_move_of_the_host_A": 0.12, "guest_Bader_charge_e": 1.12, "change_in_work_function_eV": -0.22, "segregation_energy_eV": -0.93}, "change_in_work_of_separation_eV_per_guest": {"r²SCAN": -0.95, "PBEsol": -0.83, "RPBE": -0.87}, "at_this_coverage": {"r²SCAN": {"J_m2": -0.2, "percent_of_the_clean_work": -3.6}}, "agreement": "The methods agree on the sign. In r²SCAN, PBEsol and RPBE it lowers the work of separation of the interface. They span 0.12 eV, or 13% of the largest."}, "with_the_guest_on_the_face_of_the_other_material": {"form": "added, 1.7 Å beyond the outermost plane of the face of Ru", "r²SCAN": {"guest_to_neighbours_A": {"Ru": [2.34, 2.34, 2.34]}, "largest_move_of_the_host_A": 0.13, "guest_Bader_charge_e": 0.54, "change_in_work_function_eV": 0.0, "segregation_energy_eV": -0.64}, "change_in_work_of_separation_eV_per_guest": {"r²SCAN": -0.67, "PBEsol": -0.59, "RPBE": -0.6}, "at_this_coverage": {"r²SCAN": {"J_m2": -0.14, "percent_of_the_clean_work": -2.6}}, "agreement": "The methods agree on the sign. In r²SCAN, PBEsol and RPBE it lowers the work of this parting, which isn't the easiest. They span 0.08 eV, or 12% of the largest."}, "notes_on_the_results": {"doubts": ["The clean Ir parts more easily within itself, so this isn't where the joint would break, and its own atoms may also gain by staying on the other face."]}}, "structure": {"about": "The lowest form at the interface, relaxed in r²SCAN, in Å, from the guest outwards. The interface is normal to z.", "cell": [[8.156, 4.709, 0.0], [-8.156, 4.709, 0.0], [0.0, 0.0, 21.83]], "atoms": "Si 0.00 0.00 0.00; Ir 1.35 0.78 -2.19; Ir 0.00 -1.56 -2.19; Ir -1.35 0.78 -2.19; Ir 2.69 0.00 0.01; Ir 1.34 -2.33 0.01; Ir 1.34 2.33 0.01; Ir -1.35 2.33 0.01; Ir -1.35 -2.33 0.01; Ir -2.69 0.00 0.01; Ir 1.35 -0.78 2.25; Ir 0.00 1.56 2.25; Ir -1.36 -0.78 2.25; Ir 2.71 -1.57 -2.20; Ir 0.00 3.14 -2.20; Ir -2.72 -1.57 -2.20; Ir 2.72 1.57 2.26; Ir 0.00 -3.14 2.26; Ir -2.72 1.57 2.26; Ir 1.36 -0.78 -4.42; Ir 0.00 1.57 -4.42; Ir -1.36 -0.78 -4.42; Ir 4.08 0.79 -2.20; Ir 2.72 3.14 -2.20; Ir 1.35 -3.93 -2.20; Ir -2.72 3.14 -2.20; Ir -4.08 0.79 -2.20; Ru 1.36 0.78 4.44; Ir 4.08 2.35 0.01; Ir 4.08 -2.35 0.01; Ru 0.00 -1.57 4.44; Ru -1.36 0.78 4.44; Ir -4.08 -0.79 2.26; Ir 4.08 -0.79 2.26; Ru 2.71 -1.57 4.43; Ru 0.00 3.13 4.43; Ru -2.71 -1.57 4.43; Ir 2.72 1.57 -4.42; Ir 0.00 -3.14 -4.42; Ir -2.72 1.57 -4.42; Ir 5.44 0.00 0.02; Ir -5.44 0.00 0.02; Ir -2.71 -3.14 -4.41; Ir -4.07 -0.78 -4.41; Ir 2.71 -3.14 -4.41; Ir -1.36 3.92 -4.41; Ir 4.08 -0.78 -4.41; Ir 1.36 3.92 -4.41; Ru 2.71 3.14 4.43; Ru 4.07 0.78 4.43; Ru 1.36 -3.92 4.43; Ru -2.72 3.14 4.43; Ru -4.08 0.78 4.43; Ir 5.43 1.57 2.26; Ir -5.43 1.57 2.26; Ir 0.00 0.00 -6.63; Ru 1.36 -0.79 6.55; Ru 0.00 1.57 6.55; Ru -1.36 -0.79 6.55; Ir 2.72 0.00 -6.63; Ir 1.36 2.35 -6.63; Ir -2.72 0.00 -6.63; Ir -1.36 -2.35 -6.63; Ir 1.36 -2.35 -6.64; Ir -1.36 2.36 -6.64; Ir 6.80 0.78 -2.20; Ir 6.80 -0.78 2.26; Ir -6.80 -0.78 2.26; Ru 2.72 1.57 6.54; Ru 0.00 -3.14 6.54; Ru -2.72 1.57 6.54; Ru 4.08 -0.79 6.54; Ru 1.36 3.92 6.54; Ru 2.72 -3.14 6.54; Ru -1.36 3.92 6.54; Ru -4.08 -0.79 6.54; Ir 4.07 2.35 -6.62; Ir 0.00 -4.71 -6.62; Ir -4.08 2.35 -6.62; Ru 6.79 0.79 4.43; Ir 8.16 0.00 0.01; Ir 5.44 0.00 -6.63; Ir -5.44 0.00 -6.63; Ru 5.43 1.57 6.54; Ru 1.36 0.78 8.66; Ru -1.36 0.78 8.66; Ru 0.00 -1.57 8.66; Ir 1.36 0.78 -8.88; Ir 0.00 -1.57 -8.88; Ir -1.36 0.78 -8.88; Ru 2.72 -1.57 8.66; Ru 0.00 3.14 8.66; Ru -2.72 -1.57 8.66; Ir 2.72 -1.57 -8.88; Ir 0.00 3.14 -8.88; Ir -2.72 -1.57 -8.88; Ru 4.08 0.78 8.66; Ru 2.72 3.14 8.66; Ru -4.08 0.78 8.66; Ir 4.08 0.78 -8.88; Ir 2.72 3.14 -8.88; Ir -4.08 0.78 -8.88; Ru 5.43 -1.57 8.66; Ir 5.44 -1.57 -8.88; Ru 1.36 -0.78 10.78; Ru 0.00 1.57 10.78; Ru -1.36 -0.78 10.78; Ru 6.79 0.78 8.66; Ru -6.80 0.78 8.66; Ir 6.80 0.78 -8.88; Ir -6.80 0.78 -8.88; Ru 2.72 1.57 10.78; Ru -2.72 1.57 10.78; Ru 0.00 -3.14 10.78; Ru 4.08 -0.78 10.78; Ru 2.72 -3.14 10.78; Ru 1.36 3.92 10.78; Ru -4.08 -0.78 10.78; Ru 5.44 1.57 10.78; Ru 6.80 -0.78 10.78"}, "run_times": ["relaxations with the learned potential PET-MAD, which propose the guest's sites, 3 runs (108 to 120 atoms): 66 to 182 s each on 16 vCPUs (AMD EPYC, Intel Xeon).", "r²SCAN relaxation, 8 runs (108 to 121 atoms): 135 to 2,044 s each on 8 vCPUs (AMD EPYC, Intel Xeon).", "r²SCAN single point, with a search for lower electronic states, in the DFT code, 5 runs (108 to 120 atoms): 302 to 2,925 s each on 16 vCPUs (AMD EPYC, Intel Xeon).", "PBEsol stresses of the perfect crystal, for its lattice, in the DFT code (1 atoms): 5 s on 16 vCPUs (AMD EPYC).", "PBEsol single point, with a search for lower electronic states, in the DFT code, 2 runs (108 atoms): 196 to 224 s each on 8 vCPUs (AMD EPYC).", "RPBE stresses of the perfect crystal, for its lattice, in the DFT code (1 atoms): 5 s on 16 vCPUs (AMD EPYC).", "RPBE single point, with a search for lower electronic states, in the DFT code, 2 runs (108 atoms): 175 to 238 s each on 8 vCPUs (AMD EPYC, AMD EPYC 9755).", "PBEsol single point, with a search for lower electronic states, in the DFT code, 5 runs (120 to 121 atoms): 21 to 49 s each on one H100.", "PBEsol single point, with a search for lower electronic states, in the DFT code (120 atoms): 502 s on 16 vCPUs (Intel Xeon).", "RPBE single point, with a search for lower electronic states, in the DFT code, 5 runs (120 to 121 atoms): 32 to 49 s each on one H100.", "RPBE single point, with a search for lower electronic states, in the DFT code (120 atoms): 327 s on 16 vCPUs (AMD EPYC).", "r²SCAN relaxation (120 atoms): 16 s on one H200.", "r²SCAN relaxation, 6 runs (120 to 121 atoms): 18 to 25 s each on one H100.", "r²SCAN single point, with a search for lower electronic states, in the DFT code (120 atoms): 90 s on one H200.", "r²SCAN single point, with a search for lower electronic states, in the DFT code, 4 runs (120 to 121 atoms): 92 to 96 s each on one H100."]}